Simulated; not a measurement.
{"formula": "HfNbGe", "space_group": "I4/mmm", "property": "plasma frequency and Fermi velocity", "method": {"name": "r²SCAN", "program": "The DFT code and BoltzTraP2 26.3.1", "known_error": "In our tests on 28 metals, its plasma frequencies missed the measured ones by 13% in the median and were mostly too high, most of all in the magnets Fe and FeSn, at 1.7 and 2.6 times the measured."}, "notes": ["BoltzTraP2 interpolated the bands from 525 irreducible k-points. The sums over the Fermi surface are at 300 K, without spin–orbit coupling. The plasma frequency is Drude's, unscreened. All electrons are taken to have one mean free path λ, which isn't calculated. Correlations that make electrons heavier are left out."], "caution": "The crystal's structure or ground state is in some doubt; see the notes after the results.", "structure": {"cell": {"a": 3.847, "c": 14.782}, "sites": [["Hf", "4e", 0, 0, 0.1768], ["Nb", "4c", 0, 0.5, 0], ["Ge", "4e", 0, 0, 0.3636]], "relaxed_in": "r²SCAN", "starting_structure": "a calculated one, made by putting other elements into a structure from the Materials Project or the Crystallography Open Database and relaxing it with the learned potential PET-OMat"}, "values": {"plasma_frequency_eV": 4.54, "rms_fermi_velocity_1e5_m_per_s": 5.62, "resistivity_times_mean_free_path_1e-16_ohm_m2": 14.5, "lowest_plasma_frequency_eV": 3.99, "highest_plasma_frequency_eV": 4.8, "resistivity_times_mean_free_path_along_best_axis_1e-16_ohm_m2": 13.5, "resistivity_times_mean_free_path_along_worst_axis_1e-16_ohm_m2": 16.9}, "ground_state": {"method": "r²SCAN", "program": "dft", "energy_above_hull_meV_per_atom": 7, "magnetic_order": "none"}, "notes_on_the_results": {"notes": ["The plasma frequency is 4.80 eV in the ab plane and 3.99 along c, with a root mean square of 4.54. On their own k-mesh, these sums have 0.46 states per eV and atom at the Fermi level.", "The resistivity times λ is 13.5 × 10⁻¹⁶ Ω m² in the ab plane and 16.9 along c, with a harmonic mean of 14.5.", "The remaining notes are on the crystal's structure and ground state.", "The crystal lies 7 meV per atom above another structure of this formula, one built by analogy with a form of ZrMnGe, in space group Pnma."]}, "run_times": {"this_property": ["r²SCAN single point with band energies, 4 runs (6 atoms, 400 k-points): from 13 s (bands at 87 k-points) to 28 s (bands at 320 k-points) on 4 vCPUs (AMD EPYC), summing to 85 s.", "r²SCAN single point with band energies (6 atoms, 400 k-points, bands at 525 k-points): 10 s on 16 vCPUs (AMD EPYC).", "BoltzTraP2, band interpolation and Boltzmann transport, 3 runs (6 atoms, 4 bands): from 7 s (87 irreducible k-points) to 8 s (525 irreducible k-points) on 4 vCPUs (AMD EPYC), summing to 22 s.", "Together these used 9.8 vCPU-minutes."]}}